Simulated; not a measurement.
{"material": "amorphous As₂₅S₇₅", "nominal_atomic_percent": {"As": 25.0, "S": 75.0}, "how_its_cells_were_made": "A learned potential (a NEP) cooled 6 melts of about 100 atoms (starting temperature 1200 K) at 0.7 K/ps, under 0.3 GPa, and another, PET-MAD, annealed them. VASP, in r²SCAN+rVV10 without spin, then relaxed each glass's atoms and volume at 0 K. The melts were cooled under a load, which was chosen to bring six trial glasses near their measured densities. So fast a quench leaves more disorder than a real glass has, and the composition may really crystallise or unmix.", "cell": "Number 1 of 5. One cell's values scatter about the glass's.", "atoms_in_the_cell": {"As": 24, "S": 73}, "structure": {"method": "A learned potential's quench, last relaxed in r²SCAN+rVV10 by our DFT code.", "cubic_cell_side_angstrom": 13.844, "positions_angstrom": {"As": [[2.92, 5.51, 2.67], [4.74, 9.08, 1.17], [1.0, 1.89, 3.5], [5.93, 3.69, 2.71], [7.9, 7.89, 12.34], [12.08, 6.65, 3.54], [5.0, 0.61, 10.13], [6.33, 3.89, 6.79], [2.77, 9.39, 9.23], [8.14, 5.6, 0.67], [12.62, 13.73, 0.86], [0.32, 13.08, 6.0], [12.6, 9.84, 11.71], [10.83, 8.8, 6.78], [4.72, 12.33, 3.74], [9.53, 9.41, 9.96], [13.78, 6.18, 0.76], [7.03, 7.11, 8.33], [7.71, 12.58, 4.23], [6.14, 1.46, 13.72], [9.42, 9.08, 3.69], [7.91, 12.39, 9.59], [10.8, 1.43, 5.45], [1.6, 8.68, 1.67]], "S": [[8.09, 3.44, 5.37], [7.98, 2.75, 2.43], [13.51, 2.84, 10.48], [5.31, 3.03, 12.31], [1.1, 0.53, 12.2], [9.04, 9.77, 5.81], [11.35, 8.91, 13.34], [5.34, 9.86, 12.92], [11.46, 10.09, 3.58], [12.28, 4.56, 4.55], [11.52, 2.82, 10.04], [3.04, 2.54, 4.31], [10.41, 0.61, 3.3], [0.31, 1.35, 0.06], [5.61, 12.19, 1.57], [6.18, 12.79, 11.05], [11.52, 11.9, 11.61], [4.82, 2.06, 1.57], [2.48, 12.95, 12.85], [3.09, 7.64, 0.33], [6.29, 2.41, 10.61], [13.3, 5.5, 12.48], [10.59, 4.57, 7.39], [11.67, 1.63, 2.04], [8.08, 7.92, 0.73], [12.58, 13.36, 7.66], [1.67, 3.83, 8.01], [5.95, 5.38, 1.19], [0.71, 10.05, 8.48], [7.49, 10.18, 9.35], [3.77, 8.6, 7.35], [3.55, 3.72, 8.87], [3.73, 11.41, 8.93], [1.05, 6.32, 11.55], [10.95, 13.18, 6.44], [6.01, 0.19, 4.49], [0.86, 7.54, 6.44], [9.19, 7.35, 9.06], [12.55, 4.84, 6.53], [11.76, 5.56, 1.56], [2.44, 4.46, 4.69], [13.8, 1.39, 5.45], [6.71, 12.69, 7.7], [8.11, 2.6, 0.4], [3.77, 5.31, 10.21], [7.18, 7.16, 6.04], [1.96, 7.34, 3.54], [2.69, 4.99, 11.89], [1.89, 11.2, 11.99], [13.82, 12.67, 2.53], [2.29, 13.66, 7.0], [3.06, 10.45, 1.87], [0.69, 2.21, 8.8], [8.13, 5.66, 12.22], [12.47, 9.62, 5.31], [9.89, 11.62, 12.87], [1.73, 13.67, 2.81], [3.41, 11.96, 6.96], [5.59, 8.0, 12.1], [7.61, 12.58, 1.9], [6.25, 10.86, 4.55], [5.65, 5.83, 5.78], [2.67, 6.87, 7.11], [9.93, 6.88, 4.15], [10.95, 10.36, 8.43], [1.34, 4.51, 1.3], [13.74, 8.16, 8.16], [0.42, 10.37, 13.18], [6.0, 0.72, 8.04], [10.79, 10.62, 0.55], [7.31, 4.84, 8.57], [8.58, 1.52, 6.04], [11.02, 4.72, 9.35]]}}, "density": {"method": "The volume that VASP's r²SCAN+rVV10 gave after the learned potential's quench.", "known_error": "It was about 4% under the measured density in 32 chalcogenide glasses and films.", "g_per_cm3": 2.59}, "thermal_conductivity": {"method": "Calculated by the harmonic theory of Allen and Feldman, in r²SCAN+rVV10 without spin, by our plane-wave PAW DFT code. That relaxed the cell's atoms again at its volume, to 0.003 eV/Å, and found its force constants by perturbation theory, at 300 eV and Γ. They were interpolated to 4×4×4 wavevectors, with the long-ranged forces of the Born charges. A mode's diffusivity sums its couplings to the others by the heat flux, and we gave that sum's delta function a Gaussian's standard deviation of 0.63 meV, which is four spacings of the lower half of the modes. The modes have Bose–Einstein statistics, and the structure is frozen at every temperature. Anharmonicity, the long free paths of sound waves, any electrons' heat and a film's interfaces are left out.", "known_error": "It usually reads low, and it failed its check on changes. For about 35 chalcogenide glasses and films at room temperature, it gave a median of about 0.75 of the measured value, and 0.6 to 1.15 for eight in ten. Most bulk selenides read about 0.7, as did Ge₂Sb₂Te₅, the best-measured film, while one laboratory's films and two Te-rich glasses mostly read high. It followed the changes among bulk Ge–Ga–Se glasses, but among like tellurides it did worse than assuming none. Other temperatures are unchecked, and many such glasses soften or crystallise below 600 K.", "cautions": ["Some of these results are doubtful; see the notes after them."], "at_300_k_w_per_m_k": 0.148, "along_x_y_and_z_at_300_k_w_per_m_k": [0.133, 0.147, 0.163], "by_temperature_w_per_m_k": {"100 K": 0.128, "150 K": 0.138, "200 K": 0.143, "250 K": 0.146, "300 K": 0.148, "400 K": 0.15, "500 K": 0.15, "600 K": 0.151}, "notes_on_the_results": {"cautions": ["In this cell, some interpolated modes away from Γ are imaginary, and are left out."]}}, "dielectric_response": {"method": "Perturbation theory in r²SCAN+rVV10 by our DFT code, on one shifted k-point, with the ions' part from the harmonic modes at Γ. One soft mode can dominate that part in a cell.", "known_error": "These weren't checked against measurements, and defect levels in a quenched cell's gap can inflate them. In 99 chalcogenide cells the electronic constant was a median 6% above that of a method in VASP, and the static one 9%.", "electronic_dielectric_constant": 5.18, "static_dielectric_constant": 6.65, "mean_born_charges_e": {"As": 1.69, "S": -0.56}}, "notes_on_the_results": {"remarks": ["One melt gave no relaxation. The relaxation stalled."]}, "run_times": ["r²SCAN+rVV10 relaxation, perturbation theory with a field and Allen–Feldman sums in our DFT code (97 atoms): 549 s on 16 vCPUs (AMD EPYC)."]}